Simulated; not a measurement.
{"formula": "LaCu", "space_group": "Pnma", "property": "shifts of the vibrations at Γ with pressure", "method": {"name": "harmonic modes at Γ, from force constants by perturbation theory in r²SCAN, in cells with 2% less and more volume, with the shape and atoms relaxed", "program": "The DFT code, with our own scripts for the modes and their slopes", "known_error": "In our only test on a metal, Sb, the slope was nearly twice the measured one, while in 14 insulators without moments, half of 62 measured slopes, all under 10 cm⁻¹ per GPa, were met within 0.4."}, "notes": ["A Grüneisen parameter is −d ln ν/d ln V, and a slope is that times the frequency over the bulk modulus, both at zero pressure and 0 K.", "Under 50 cm⁻¹ neither a Grüneisen parameter nor a slope counts as a value, since a small error in the forces can change them much.", "In our tests, two codes' Grüneisen parameters differed by up to 0.15 for lines above 170 cm⁻¹, and mostly by up to 0.4 for those from 90 to 150, and none under 90 was compared. For a line near 90 cm⁻¹ that pressure softens fast, they were −5.9 and −4.4.", "In our tests on 20 non-magnetic metals in r²SCAN, 1.5 times the k-points along each axis changed the highest line's Grüneisen parameter by 3% or less in 18, and by 10 and 14% in the other two.", "The k-points can move a metal's low modes far: in our tests a denser mesh raised one by half in one metal, and made a large imaginary one real in another."], "caution": "Some of these results are doubtful; see the notes after them.", "structure": {"cell": {"a": 7.668, "b": 4.617, "c": 5.555}, "sites": [["La", "4c", 0.1748, 0.25, 0.0933], ["Cu", "4c", 0.0319, 0.25, 0.5961]], "relaxed_in": "r²SCAN", "starting_structure": "a calculated one from the Materials Project"}, "values": {"highest_mode_slope_cm-1_per_GPa": 8.1, "highest_mode_gruneisen_parameter": 2.7, "least_gruneisen_parameter_of_modes_from_50_cm-1": -0.2, "modes": [{"frequency_cm-1": 48, "symmetry": "Ag", "allowed_in": "Raman", "gruneisen_parameter": null, "slope_cm-1_per_GPa": null, "kinetic_energy_and_motion": "La 82%, Cu 18%"}, {"frequency_cm-1": 61, "symmetry": "B3u", "allowed_in": "infrared", "gruneisen_parameter": -0.2, "slope_cm-1_per_GPa": -0.2, "kinetic_energy_and_motion": "Cu 53%, La 47%"}, {"frequency_cm-1": 75, "symmetry": "B1u", "allowed_in": "infrared", "gruneisen_parameter": 0.7, "slope_cm-1_per_GPa": 1.0, "kinetic_energy_and_motion": "La 79%, Cu 21%"}, {"frequency_cm-1": 76, "symmetry": "B3g", "allowed_in": "Raman", "gruneisen_parameter": 0.6, "slope_cm-1_per_GPa": 0.9, "kinetic_energy_and_motion": "La 100%"}, {"frequency_cm-1": 77, "symmetry": "B2g", "allowed_in": "Raman", "gruneisen_parameter": -0.1, "slope_cm-1_per_GPa": -0.1, "kinetic_energy_and_motion": "La 73%, Cu 27%"}, {"frequency_cm-1": 77, "symmetry": "Ag", "allowed_in": "Raman", "gruneisen_parameter": 2.5, "slope_cm-1_per_GPa": 3.7, "kinetic_energy_and_motion": "La 77%, Cu 23%"}, {"frequency_cm-1": 78, "symmetry": "Au", "allowed_in": "neither Raman nor infrared", "gruneisen_parameter": 1.0, "slope_cm-1_per_GPa": 1.5, "kinetic_energy_and_motion": "Cu 99%"}, {"frequency_cm-1": 85, "symmetry": "B2u", "allowed_in": "infrared", "gruneisen_parameter": 0.9, "slope_cm-1_per_GPa": 1.6, "kinetic_energy_and_motion": "Cu 69%, La 31%"}, {"frequency_cm-1": 93, "symmetry": "Au", "allowed_in": "neither Raman nor infrared", "gruneisen_parameter": 0.5, "slope_cm-1_per_GPa": 0.9, "kinetic_energy_and_motion": "La 99%"}, {"frequency_cm-1": 101, "symmetry": "B1g", "allowed_in": "Raman", "gruneisen_parameter": 0.5, "slope_cm-1_per_GPa": 1.0, "kinetic_energy_and_motion": "La 87%"}, {"frequency_cm-1": 105, "symmetry": "B2g", "allowed_in": "Raman", "gruneisen_parameter": 1.2, "slope_cm-1_per_GPa": 2.5, "kinetic_energy_and_motion": "La 76%, Cu 24%"}, {"frequency_cm-1": 115, "symmetry": "Ag", "allowed_in": "Raman", "gruneisen_parameter": 0.7, "slope_cm-1_per_GPa": 1.6, "kinetic_energy_and_motion": "Cu 72%, La 28%"}, {"frequency_cm-1": 115, "symmetry": "B2g", "allowed_in": "Raman", "gruneisen_parameter": 0.9, "slope_cm-1_per_GPa": 2.0, "kinetic_energy_and_motion": "Cu 87%"}, {"frequency_cm-1": 119, "symmetry": "B1u", "allowed_in": "infrared", "gruneisen_parameter": 1.5, "slope_cm-1_per_GPa": 3.4, "kinetic_energy_and_motion": "Cu 84%, La 16%"}, {"frequency_cm-1": 127, "symmetry": "B3u", "allowed_in": "infrared", "gruneisen_parameter": 1.4, "slope_cm-1_per_GPa": 3.4, "kinetic_energy_and_motion": "Cu 72%, La 28%"}, {"frequency_cm-1": 137, "symmetry": "B1u", "allowed_in": "infrared", "gruneisen_parameter": 1.7, "slope_cm-1_per_GPa": 4.5, "kinetic_energy_and_motion": "Cu 64%, La 36%"}, {"frequency_cm-1": 138, "symmetry": "Ag", "allowed_in": "Raman", "gruneisen_parameter": 2.0, "slope_cm-1_per_GPa": 5.2, "kinetic_energy_and_motion": "Cu 87%"}, {"frequency_cm-1": 139, "symmetry": "B3u", "allowed_in": "infrared", "gruneisen_parameter": 1.9, "slope_cm-1_per_GPa": 5.1, "kinetic_energy_and_motion": "La 56%, Cu 44%"}, {"frequency_cm-1": 148, "symmetry": "B2g", "allowed_in": "Raman", "gruneisen_parameter": 1.8, "slope_cm-1_per_GPa": 5.0, "kinetic_energy_and_motion": "Cu 62%, La 38%"}, {"frequency_cm-1": 149, "symmetry": "B3g", "allowed_in": "Raman", "gruneisen_parameter": 3.0, "slope_cm-1_per_GPa": 8.4, "kinetic_energy_and_motion": "Cu 100%"}, {"frequency_cm-1": 158, "symmetry": "B1g", "allowed_in": "Raman", "gruneisen_parameter": 2.7, "slope_cm-1_per_GPa": 8.1, "kinetic_energy_and_motion": "Cu 87%"}], "bulk_modulus_GPa": 52, "percent_change_of_axes_for_1_percent_of_volume": {"a": 0.32, "b": 0.38, "c": 0.31}}, "ground_state": {"method": "r²SCAN", "program": "dft", "energy_above_hull_meV_per_atom": 0, "magnetic_order": "none"}, "notes_on_the_results": {"notes": ["If it's really a metal, free electrons largely hide the infrared lines.", "A separate calculation of its harmonic spectrum, by frozen waves, found no imaginary mode at its own wavevectors."]}, "run_times": {"this_property": ["r²SCAN relaxation in a fixed cell, 8 runs (8 atoms, 448 k-points): from 10 s (1 step) to 20 s (4 steps) on 16 vCPUs (AMD EPYC), summing to 2.0 min.", "r²SCAN DFPT Γ-point phonons with their ground state, 3 runs (8 atoms, 448 k-points): 12 to 13 min each on 16 vCPUs (AMD EPYC), summing to 38 min.", "Together these used 11 vCPU-hours."]}}